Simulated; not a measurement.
{"formula": "La2Pt4Sn3As", "space_group": "P-4m2", "property": "relaxed structure and formation energy", "method": {"name": "r²SCAN", "program": "our DFT code", "known_error": "On alloys and other crystals with few anions or none in our tests, it missed measured formation enthalpies by 0.05 eV per atom and volumes by 1.5% on average. Its competing phases and elements may have used any of our builds. Put on one zero, their energies agreed within 0.13 meV per atom in nine of ten, but about one magnetic run in fifty ended in another state."}, "notes": ["A learned potential took the relaxation's first steps, and DFT finished it. No distortion of lower symmetry was looked for, except any that an order of spins or orbitals brings, so the crystal may be unstable against one.", "The values with spin–orbit coupling rest on a further run, with no atom moved. All the others leave it out. In our tests on six compounds, our DFT code and VASP differed by 0.01 eV per atom on average in the coupling's effect on the formation energy.", "The hull is built from a list of measured and predicted phases of these elements, in the same method. Most of those were relaxed by a learned potential and then loosely by DFT, which in a few left the potential's cell as it was.", "In our tests the cohesive energies of 22 transition metals missed by 0.4 eV per atom on average, and a compound carries its elements' errors in proportion.", "The states at the Fermi level are averaged over about 0.1 eV.", "A label such as Pt1 counts that element's sites, in the structure's order.", "Our list of phases has no other structure of this formula, so none was compared.", "r²SCAN puts grey tin, the reference for Sn, about 0.1 eV per atom too far below white tin, the metal (against the real difference in Mehl et al., arXiv:2010.07168). So a metal's formation energy can be about 0.1 eV too high for each Sn atom, as our fit to measured intermetallics also finds, with a wide scatter. That changes its energy above the hull only where elemental Sn is a competing phase."], "structure": {"cell": {"a": 4.649, "c": 10.266}, "sites": [["La", "2g", 0, 0.5, 0.251], ["Pt", "1a", 0, 0, 0], ["Pt", "1b", 0.5, 0.5, 0], ["Pt", "2g", 0, 0.5, 0.6168], ["Sn", "1c", 0.5, 0.5, 0.5], ["Sn", "2g", 0, 0.5, 0.8718], ["As", "1d", 0, 0, 0.5]], "relaxed_in": "r²SCAN", "before_relaxation": {"source": "a calculated one from the Alexandria database", "space_group": "P-4m2", "cell": {"a": 4.676, "c": 10.317}, "sites": [["La", "2g", 0, 0.5, 0.2488], ["Pt", "1a", 0, 0, 0], ["Pt", "1b", 0.5, 0.5, 0], ["Pt", "2g", 0, 0.5, 0.6172], ["Sn", "1c", 0.5, 0.5, 0.5], ["Sn", "2g", 0, 0.5, 0.8711], ["As", "1d", 0, 0, 0.5]]}}, "values": {"formation_energy_eV_per_atom": -0.95, "energy_above_hull_meV_per_atom": 109, "cohesive_energy_eV_per_atom": 5.27, "band_gap_eV": 0.0, "states_at_fermi_level_per_eV_per_atom": 0.62, "unenhanced_sommerfeld_coefficient_mJ_per_K2_per_mol_of_atoms": 1.45, "density_g_per_cm3": 11.14, "volume_Å3_per_atom": 22.19, "magnetic_order": "none", "formation_energy_with_spin_orbit_eV_per_atom": -0.926, "band_gap_with_spin_orbit_eV": 0.0, "states_at_fermi_level_with_spin_orbit_per_eV_per_atom": 0.6, "dimensions_of_bonding": 3, "is_polar": false, "nearest_neighbours_Å": {"Pt–As": 2.62, "Pt–Sn": 2.62, "La–Sn": 3.46}, "neighbours": {"La": "6 Sn (2 at 3.46 and 4 at 3.52 Å), 2 As at 3.46 Å and 9 Pt (4 at 3.47, 4 at 3.56 and 1 at 3.76 Å) [1 more Sn at 3.89 Å]", "Pt1 and Pt2": "4 Sn at 2.67 Å, 4 Pt at 3.29 Å and 4 La at 3.47 Å", "Pt3": "3 Sn at 2.62 Å, 2 As at 2.62 Å and 5 La (4 at 3.56 and 1 at 3.76 Å)", "Sn1": "4 Pt at 2.62 Å and 4 La at 3.46 Å", "Sn2": "5 Pt (1 at 2.62 and 4 at 2.67 Å) and 4 La at 3.52 Å [1 more La at 3.89 Å]", "As": "4 Pt at 2.62 Å and 4 La at 3.46 Å [distorted AsPt₄La₄ triangular dodecahedron]"}, "lowest_mixture_of_other_formulas": [{"formula": "LaPt2Sn2", "space_group": "P2_1/c", "share_of_atoms": 0.5, "formation_energy_eV_per_atom": -0.991, "structure_is_by_analogy": true}, {"formula": "LaPtAs", "space_group": "P6_3/mmc", "share_of_atoms": 0.3, "formation_energy_eV_per_atom": -1.473, "structure_is_by_analogy": true}, {"formula": "PtSn", "space_group": "P6_3/mmc", "share_of_atoms": 0.2, "formation_energy_eV_per_atom": -0.607, "structure_is_from": "the Materials Project"}], "energy_above_that_mixture_meV_per_atom": 109}, "notes_on_the_results": {"notes": ["The formation energy is relative to double hcp La, fcc Pt, grey Sn and black As (not its usual form).", "No lower state came from starting with parallel or opposed spins."]}, "run_times": {"relaxation_and_ground_state": ["The learned potential PET-MAD, first guess at the structure, which DFT may not use (10 atoms): 13 s on 4 vCPUs (Intel Xeon).", "Our DFT code, r²SCAN single point, 9 runs: from 17 s (10 atoms, 144 k-points, light settings) to 58 s (20 atoms, 72 k-points, spin-polarised, light settings) on 4 vCPUs (Intel Xeon), summing to 5.0 min.", "Our DFT code, r²SCAN single point, 2 runs (20 atoms, 72 k-points, spin-polarised, light settings): 11 to 44 s each on 16 vCPUs.", "Our DFT code, r²SCAN relaxation, 2 runs (10 atoms): 11 s (384 k-points, 5 steps) and 28 s (192 k-points, 6 steps) on 16 vCPUs.", "Our DFT code, r²SCAN single point with band energies (10 atoms, 196 k-points, bands at 121 k-points): 8 s on 16 vCPUs (AMD EPYC).", "Our DFT code, r²SCAN single point with density of states (10 atoms, 147 k-points, 1,176-point k-mesh for the density of states): 21 s on 16 vCPUs (Intel Xeon).", "Our DFT code, r²SCAN+SOC single point with density of states (10 atoms, 147 k-points, 1,176-point k-mesh for the density of states): 66 s on 16 vCPUs (Intel Xeon).", "Together these used 71 vCPU-minutes."]}}